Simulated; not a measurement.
{"formula": "Pr3Si2S8Br", "space_group": "C2/c", "property": "dielectric response", "method": {"name": "r²SCAN perturbation theory, at 0 K", "program": "our DFT code", "known_error": "In our tests against measurements, in r²SCAN, electronic permittivities of main-group and closed-shell compounds were typically 4% too high (65 crystals), and static ones under 20 were 4% off (85, mostly measured at room temperature), but no tested crystal had 4f in the core without being an oxide."}, "notes": ["The indices and the reflectance, at normal incidence, hold well below the gap and above the vibrations, and the polarisability is by Clausius and Mossotti's relation. A single permittivity is a mean over directions, and the single index and the reflectance follow from the mean electronic permittivity. The principal indices are listed lowest first, and the birefringence is their spread.", "Tensors have x along a and y in the plane of a and b, and a Born tensor is that of the atom at its site's listed position, with a row for each direction of the field. An element's sites are numbered in the structure's order.", "The listed frequencies are harmonic, at Γ and transverse, with each degenerate set given once. Stability away from Γ wasn't calculated.", "The remaining notes are on the crystal's structure and ground state.", "Pr is calculated as trivalent, with its 4f electrons held in the core, so their moment and levels are left out. Its PAW file is pslibrary's, regenerated with an added f projector that was set by agreement with VASP.", "The gap in r²SCAN is usually too narrow, but the 4f levels that are left out, above all Pr's and Tb's, can really lie inside a wide gap, and make the real one narrower still."], "caution": "Some of these results are doubtful; see the notes after them.", "structure": {"cell": {"a": 15.831, "b": 7.786, "c": 11.005, "beta": 97.21}, "sites": [["Pr", "4e", 0, 0.1073, 0.25], ["Pr", "8f", 0.1952, 0.379, 0.6844], ["Si", "8f", 0.1602, 0.034, 0.0305], ["S", "8f", 0.0668, 0.1546, 0.5495], ["S", "8f", 0.1459, 0.2467, 0.1448], ["S", "8f", 0.1487, 0.0946, 0.842], ["S", "8f", 0.2169, 0.4287, 0.4155], ["Br", "4e", 0, 0.5047, 0.25]], "relaxed_in": "r²SCAN", "starting_structure": "a measured one from the Crystallography Open Database"}, "values": {"static_permittivity": 13.2, "electronic_permittivity": 5.62, "ionic_permittivity": 7.57, "refractive_index": 2.37, "principal_refractive_indices": [2.349, 2.351, 2.412], "birefringence": 0.063, "reflectance_below_the_gap": 0.165, "electronic_polarisability_Å3_per_formula_unit": 48.7, "static_permittivity_tensor": [[13.1, 0, -0.2], [0, 11.5, 0], [-0.2, 0, 15.0]], "electronic_permittivity_tensor": [[5.53, 0, -0.01], [0, 5.52, 0], [-0.01, 0, 5.82]], "born_charges_e": [{"site": "Pr1", "mean": 3.96, "tensor": [[5.01, 0, -0.17], [0, 3.01, 0], [-0.02, 0, 3.87]]}, {"site": "Pr2", "mean": 4.0, "tensor": [[3.44, 0.4, 0.02], [0.27, 4.56, 0.32], [-0.12, 0.04, 4.01]]}, {"site": "Si", "mean": 2.71, "tensor": [[2.26, 0.06, -0.16], [-0.38, 2.43, 0.29], [-0.06, 0.19, 3.45]]}, {"site": "S1", "mean": -1.96, "tensor": [[-1.92, -0.14, -0.16], [-0.17, -1.83, -0.16], [-0.23, -0.18, -2.12]]}, {"site": "S2", "mean": -2.02, "tensor": [[-1.83, -0.21, 0.11], [-0.16, -2.44, -0.63], [0.18, -0.53, -1.78]]}, {"site": "S3", "mean": -2.01, "tensor": [[-1.83, -0.29, 0.13], [-0.18, -1.58, 0.39], [0.11, 0.5, -2.62]]}, {"site": "S4", "mean": -1.95, "tensor": [[-1.57, -0.25, -0.01], [-0.31, -1.73, 0.14], [0.01, 0.17, -2.55]]}, {"site": "Br", "mean": -1.52, "tensor": [[-2.09, 0, 0.3], [0, -1.84, 0], [0.23, 0, -0.62]]}], "infrared_active_frequencies_cm-1": [55, 57, 67, 71, 85, 105, 107, 112, 115, 127, 128, 134, 138, 140, 153, 157, 168, 177, 177, 200, 203, 213, 231, 249, 250, 260, 261, 271, 277, 285, 289, 408, 415, 519, 528, 534, 540, 548, 570], "permittivity_that_each_adds": [0.51, 0.45, 0.27, 1.26, 0.03, 0.0, 0.05, 0.36, 0.25, 0.05, 0.47, 0.48, 0.43, 0.49, 0.29, 0.35, 0.0, 0.08, 0.16, 0.03, 0.29, 0.01, 0.02, 0.13, 0.13, 0.03, 0.05, 0.21, 0.0, 0.17, 0.01, 0.0, 0.0, 0.09, 0.11, 0.11, 0.07, 0.13, 0.01], "other_optical_frequencies_cm-1": [50, 56, 57, 62, 68, 80, 84, 94, 100, 109, 111, 115, 119, 129, 137, 145, 151, 155, 157, 170, 186, 192, 205, 208, 214, 216, 245, 248, 277, 283, 290, 290, 304, 305, 409, 410, 519, 533, 533, 543, 546, 547], "highest_polar_longitudinal_frequency_cm-1": 577}, "ground_state": {"method": "r²SCAN", "program": "our DFT code", "energy_above_hull_meV_per_atom": 0, "magnetic_order_without_4f_moments": "none"}, "notes_on_the_results": {"notes": ["The k-mesh may be coarse for the vibrations. It wasn't refined further, since a small error in their forces would change the static permittivity by under 4%.", "Of the 7.57 that the ions add to the mean permittivity, 1.26 comes from the vibration at 71 cm⁻¹ (kinetic energy 58% Br and 34% Pr). The lowest vibration that adds 0.1 or more is at 55 cm⁻¹ (60% Br and 33% Pr), and adds 0.51. The polar vibrations' mean frequency, weighted by what each adds and taken over inverse squares, is 95 cm⁻¹.", "The lowest optical vibration's kinetic energy is 73% Br and 23% Pr, and the highest one's 64% Si and 36% S.", "The structure's symmetry forbids piezoelectricity."]}, "run_times": {"this_property": ["Our DFT code, r²SCAN DFPT Γ-point phonons, permittivity and Born charges with their ground state (28 atoms, 18 k-points, 144-point k-mesh for the field's response in a reduced basis): 18 min on 16 vCPUs (AMD EPYC)."]}}